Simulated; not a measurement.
{"formula": "VFeCoAl", "space_group": "F-43m", "property": "Bader charges", "method": {"name": "r²SCAN, with Bader's analysis of the density", "program": "our DFT code", "known_error": "In our tests on over 100 crystals, our DFT code's and VASP's mean charges of an element differed by 0.01 e in the median, and by about 0.3 e at most, in perchlorates, where our DFT code's match a calculation with all the electrons."}, "notes": ["A Bader charge is not an oxidation state: in a salt it's usually smaller, and in an alloy it also counts how the atoms share the space.", "Our own script averages the atoms' charges, and gives any maximum of the density on a bond between two like atoms of a non-metal or metalloid to those atoms.", "Electrons between the atoms, as in an electride, count as an atom's unless the density has a maximum there.", "The remaining notes are on the crystal's structure and ground state.", "r²SCAN puts the magnetic metals Cr, Fe and Co too low in energy beside many of their compounds, so one that has been made can seem unstable, most of all where that element is among its competing phases.", "r²SCAN can give a metal moments that are too large, or that the real one lacks, and can choose the wrong order."], "caution": "The crystal's structure or ground state is in some doubt; see the notes after the results.", "values": {"mean_charges_e": {"V": 0.97, "Fe": -1.34, "Co": -1.43, "Al": 1.8}, "mean_basin_volumes_Å3": {"V": 9.7, "Fe": 15.8, "Co": 15.8, "Al": 5.8}}, "structure": {"cell": {"a": 5.732}, "sites": [["V", "4a", 0, 0, 0], ["Fe", "4c", 0.25, 0.25, 0.25], ["Co", "4d", 0.75, 0.75, 0.75], ["Al", "4b", 0.5, 0.5, 0.5]], "relaxed_in": "r²SCAN", "starting_structure": "a calculated one from the Materials Project"}, "ground_state": {"method": "r²SCAN", "program": "our DFT code", "energy_above_hull_meV_per_atom": 11, "magnetic_order": "antiferromagnetic"}, "notes_on_the_results": {"notes": ["The remaining notes are on the crystal's structure and ground state.", "In its magnetic order, a distortion strains the crystal by up to 2.2%, which is averaged out in the structure that is given."]}, "run_times": {"this_property": ["Our DFT code, r²SCAN single point with Bader charges (8 atoms, 864 k-points, spin-polarised): 2.0 min on 4 vCPUs (AMD EPYC)."]}}